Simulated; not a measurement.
{"material": "monolayer PtSe₂ on IrTe₂", "family": "contacts to monolayer semiconductors", "design": {"channel": "PtSe2", "contact": "IrTe2", "face": null}, "system": "monolayer PtSe₂ on IrTe₂", "channel": "PtSe₂", "contact": "IrTe₂", "contact_structure": "1T", "contact_face": "(0001)", "method": "One unstrained sheet on a slab of the contact, relaxed in r²SCAN+rVV10 by our DFT code, with 0.1 eV of Gaussian smearing, from a structure that the learned potential PET-MAD had chosen and relaxed. The Fermi level and the electrostatic potential are from r²SCAN+rVV10 single points in our DFT code. The work of separation is from r²SCAN+rVV10 single points on the whole and its two parts, in our DFT code. The free sheet's HSE06 band edges, from our DFT code, with corrections for spin–orbit coupling and the k-mesh from r²SCAN+rVV10 in VASP 6.6.1 (our patched build), are placed by the electrostatic potential at the sheet's innermost atoms. The values are the cells' weighted mean. The contact's top face has distorted and its underside hasn't, so the change in the vacuum level is counted from that top face, with the sheet removed and the contact's atoms left in place. That face's work function is from a single point on each bare slab, in r²SCAN+rVV10 in our DFT code, and wasn't checked against experiment.", "check_against_measurements": {"summary": "Against published spectra of 18 monolayers on clean conductors (such as those of Bruix et al.), hole barriers were 0.20 eV off (root mean square, and 0.64 at worst), and the change from one channel to another 0.13 eV off, while three monolayer transistors' electron barriers (Xing et al. and Liu et al.) were 0.16 to 0.63 eV under the calculated ones. The change from one contact to another is much less sure: in those spectra it was 0.23 eV off, no better than predicting no change (0.20), and in devices, mostly of thicker flakes that were calculated as one sheet, it was 0.34 eV off against 0.42, a gain that rests on one laboratory's series, with only 5 of 14 large calculated changes measured at half their size or more. One more measured contact gave no result, as its relaxation didn't settle. A later comparison, with one spectrum each of MoSSe, WSSe, PtTe₂, phosphorene, arsenene and PbI₂ (such as that of Sakano et al.), was worse: their hole barriers were 0.38 eV off (0.73 for phosphorene), and a change of channel 0.41 eV, against 0.73 for predicting none. Beyond those, only the dichalcogenides of Mo and W, PtSe₂, InSe and GaSe were compared. The other properties, the metallic compounds and most of the other contacts weren't.", "properties": {"electron barrier": {"bar": "missed, with an error of 0.23 eV in a change of contact in spectra, against 0.20 for predicting no change, though it met the bar in devices and, over all the spectra, for a change of channel", "least_change_taken_as_resolved": "0.45 eV"}, "hole barrier": {"bar": "missed, with an error of 0.23 eV in a change of contact in spectra, against 0.20 for predicting no change, though it met the bar in devices and, over all the spectra, for a change of channel", "least_change_taken_as_resolved": "0.45 eV"}}, "failed": {"a barrier's change between two contacts, against spectra": "an error in a change of 0.23 eV, against a bar of 0.40 and 0.20 for predicting no change, though it beat that against devices"}}, "limits": "This is an ideal, clean and static contact to an undoped sheet, unlike a metal that is evaporated straight onto one. The free sheet's edges are moved rigidly, which leaves out the contact's screening of the gap and the mixing of their states. Barriers read from transistors can be far lower. Only pure Fe, Co and Ni have spin, and no charge density wave is looked for, though a contact's free top layer can relax into one. The sheet can shift one thin slab's work function by up to about 0.3 eV.", "definitions": "The electron barrier is the sheet's conduction edge less the Fermi level, and the hole barrier the Fermi level less its valence edge. The spacing is between the two facing planes of atoms. The work of separation parts the two without letting either relax.", "free_sheet": {"structure": "1T", "lattice_A": [3.684, 3.684], "ionisation_energy_eV": 5.874, "electron_affinity_eV": 4.133}, "values": {"electron_barrier_eV": 0.792, "hole_barrier_eV": 0.95, "work_function_of_slab_underside_eV": 5.135, "work_function_of_bare_top_face_eV": 4.967, "vacuum_level_change_on_adding_sheet_eV": -0.066, "rigid_work_of_separation_J_per_m2": 0.349, "spacing_between_outer_planes_A": 3.156}, "cells": [{"contact_thickness": "2 layers", "contact_strains": [0.0384, -0.0387], "area_A2": 188.1, "weight": 1, "values": {"electron_barrier_eV": 0.792, "hole_barrier_eV": 0.95, "work_function_of_slab_underside_eV": 5.135, "work_function_of_bare_top_face_eV": 4.967, "vacuum_level_change_on_adding_sheet_eV": -0.066, "rigid_work_of_separation_J_per_m2": 0.349, "spacing_between_outer_planes_A": 3.156}, "largest_force_eV_per_A": 0.039, "structure_from_learned_potential": {"cell_A": [[-3.684, 12.763, 0.0], [-14.738, 0.0, 0.0], [0.0, 0.0, 28.11]], "symbols": ["Pt", "Se", "Se", "Pt", "Se", "Se", "Pt", "Se", "Se", "Pt", "Se", "Se", "Pt", "Se", "Se", "Pt", "Se", "Se", "Pt", "Se", "Se", "Pt", "Se", "Se", "Pt", "Se", "Se", "Pt", "Se", "Se", "Pt", "Se", "Se", "Pt", "Se", "Se", "Pt", "Se", "Se", "Pt", "Se", "Se", "Pt", "Se", "Se", "Pt", "Se", "Se", "Te", "Te", "Te", "Te", "Te", "Te", "Te", "Te", "Te", "Te", "Te", "Te", "Te", "Te", "Ir", "Ir", "Ir", "Ir", "Ir", "Ir", "Ir", "Ir", "Ir", "Ir", "Ir", "Ir", "Ir", "Ir", "Te", "Te", "Te", "Te", "Te", "Te", "Te", "Te", "Te", "Te", "Te", "Te", "Te", "Te", "Te", "Te", "Te", "Te", "Te", "Te", "Te", "Te", "Te", "Te", "Te", "Te", "Te", "Te", "Ir", "Ir", "Ir", "Ir", "Ir", "Ir", "Ir", "Ir", "Ir", "Ir", "Ir", "Ir", "Ir", "Ir", "Te", "Te", "Te", "Te", "Te", "Te", "Te", "Te", "Te", "Te", "Te", "Te", "Te", "Te"], "positions_A": [[-23.383, 8.149, 19.723], [-23.411, 10.258, 21.089], [-21.558, 9.237, 18.385], [-25.252, 11.324, 19.752], [-25.266, 13.456, 21.088], [-23.429, 12.409, 18.448], [-27.076, 14.532, 19.722], [-27.063, 16.669, 21.053], [-25.228, 15.614, 18.414], [-28.901, 17.72, 19.704], [-28.902, 19.836, 21.057], [-27.061, 18.797, 18.367], [-19.703, 8.173, 19.708], [-19.712, 10.292, 21.066], [-17.857, 9.223, 18.371], [-21.573, 11.342, 19.755], [-21.578, 13.461, 21.11], [-19.746, 12.403, 18.434], [-23.413, 14.535, 19.769], [-23.403, 16.68, 21.08], [-21.567, 15.593, 18.457], [-25.225, 17.741, 19.72], [-25.216, 19.874, 21.059], [-23.379, 18.804, 18.391], [-16.014, 8.149, 19.695], [-16.026, 10.272, 21.035], [-14.156, 9.194, 18.373], [-17.869, 11.342, 19.714], [-17.854, 13.459, 21.065], [-16.018, 12.39, 18.387], [-19.719, 14.523, 19.762], [-19.696, 16.661, 21.074], [-17.887, 15.565, 18.412], [-21.548, 17.734, 19.743], [-21.545, 19.882, 21.046], [-19.701, 18.768, 18.397], [-12.331, 8.127, 19.713], [-12.362, 10.242, 21.064], [-10.487, 9.198, 18.405], [-14.178, 11.326, 19.706], [-14.178, 13.454, 21.046], [-12.328, 12.402, 18.412], [-16.014, 14.519, 19.71], [-15.992, 16.645, 21.047], [-14.175, 15.601, 18.386], [-17.853, 17.704, 19.717], [-17.859, 19.834, 21.042], [-16.012, 18.763, 18.371], [0.371, 0.093, 15.434], [-2.897, 2.554, 15.143], [-6.805, 1.625, 15.215], [-10.486, 0.82, 15.446], [-1.735, 6.373, 15.167], [-5.722, 5.407, 15.203], [-9.723, 4.435, 15.186], [-13.651, 3.515, 15.144], [-4.52, 9.216, 15.187], [-8.501, 8.236, 15.214], [-12.516, 7.392, 15.188], [-7.205, 11.872, 15.439], [-11.177, 10.916, 15.443], [-15.311, 10.195, 15.216], [-0.676, 1.883, 13.82], [-3.463, 4.794, 13.904], [-7.442, 3.837, 13.898], [-11.414, 2.718, 13.873], [-2.258, 8.625, 13.89], [-6.24, 7.657, 13.898], [-10.24, 6.698, 13.91], [-14.185, 5.774, 13.9], [-5.019, 11.558, 13.94], [-8.954, 10.59, 13.976], [-12.973, 9.743, 13.916], [-4.61, 0.904, 13.847], [-8.481, -0.014, 13.87], [-15.92, 12.472, 13.873], [-2.417, 0.59, 12.345], [-5.186, 3.244, 12.581], [-9.112, 2.277, 12.549], [-13.217, 1.562, 12.325], [-3.976, 7.038, 12.551], [-7.969, 6.085, 12.561], [-11.907, 5.083, 12.6], [-1.188, 4.227, 12.57], [-6.743, 9.887, 12.597], [-10.728, 8.955, 12.626], [-14.688, 8.03, 12.609], [-10.001, 12.384, 12.352], [-13.91, 11.619, 12.319], [-2.852, 10.807, 12.538], [0.0, 0.0, 9.774], [-2.895, 2.735, 9.774], [-6.842, 1.823, 9.774], [-10.79, 0.912, 9.774], [-1.842, 6.382, 9.774], [-5.79, 5.47, 9.774], [-9.738, 4.558, 9.774], [-13.685, 3.647, 9.774], [-4.737, 9.117, 9.774], [-8.685, 8.205, 9.774], [-12.632, 7.293, 9.774], [-7.632, 11.852, 9.774], [-11.58, 10.94, 9.774], [-15.527, 10.028, 9.774], [-0.614, 2.127, 8.423], [-3.509, 4.862, 8.423], [-7.457, 3.95, 8.423], [-11.404, 3.039, 8.423], [-2.456, 8.509, 8.423], [-6.404, 7.597, 8.423], [-10.352, 6.686, 8.423], [-14.299, 5.774, 8.423], [-5.351, 11.244, 8.423], [-9.299, 10.332, 8.423], [-13.246, 9.42, 8.423], [-4.562, 1.216, 8.423], [-8.509, 0.304, 8.423], [-16.141, 12.156, 8.423], [-2.281, 0.608, 7.0], [-5.176, 3.343, 7.0], [-9.123, 2.431, 7.0], [-13.071, 1.519, 7.0], [-4.123, 6.989, 7.0], [-8.071, 6.078, 7.0], [-12.018, 5.166, 7.0], [-1.228, 4.254, 7.0], [-7.018, 9.724, 7.0], [-10.966, 8.813, 7.0], [-14.913, 7.901, 7.0], [-9.913, 12.459, 7.0], [-13.86, 11.548, 7.0], [-3.07, 10.636, 7.0]]}, "structure_after_dft": {"cell_A": [[-3.684, 12.763, 0.0], [-14.738, 0.0, 0.0], [0.0, 0.0, 28.11]], "symbols": ["Pt", "Se", "Se", "Pt", "Se", "Se", "Pt", "Se", "Se", "Pt", "Se", "Se", "Pt", "Se", "Se", "Pt", "Se", "Se", "Pt", "Se", "Se", "Pt", "Se", "Se", "Pt", "Se", "Se", "Pt", "Se", "Se", "Pt", "Se", "Se", "Pt", "Se", "Se", "Pt", "Se", "Se", "Pt", "Se", "Se", "Pt", "Se", "Se", "Pt", "Se", "Se", "Te", "Te", "Te", "Te", "Te", "Te", "Te", "Te", "Te", "Te", "Te", "Te", "Te", "Te", "Ir", "Ir", "Ir", "Ir", "Ir", "Ir", "Ir", "Ir", "Ir", "Ir", "Ir", "Ir", "Ir", "Ir", "Te", "Te", "Te", "Te", "Te", "Te", "Te", "Te", "Te", "Te", "Te", "Te", "Te", "Te", "Te", "Te", "Te", "Te", "Te", "Te", "Te", "Te", "Te", "Te", "Te", "Te", "Te", "Te", "Ir", "Ir", "Ir", "Ir", "Ir", "Ir", "Ir", "Ir", "Ir", "Ir", "Ir", "Ir", "Ir", "Ir", "Te", "Te", "Te", "Te", "Te", "Te", "Te", "Te", "Te", "Te", "Te", "Te", "Te", "Te"], "positions_A": [[-23.377, 8.142, 19.718], [-23.416, 10.259, 21.054], [-21.542, 9.225, 18.385], [-25.252, 11.316, 19.706], [-25.275, 13.441, 21.037], [-23.425, 12.415, 18.41], [-27.076, 14.524, 19.678], [-27.054, 16.645, 21.036], [-25.218, 15.633, 18.403], [-28.894, 17.701, 19.71], [-28.887, 19.824, 21.052], [-27.047, 18.784, 18.381], [-19.692, 8.178, 19.731], [-19.716, 10.307, 21.051], [-17.837, 9.208, 18.39], [-21.576, 11.344, 19.732], [-21.599, 13.446, 21.097], [-19.745, 12.413, 18.418], [-23.42, 14.532, 19.759], [-23.411, 16.661, 21.103], [-21.565, 15.613, 18.494], [-25.217, 17.738, 19.741], [-25.212, 19.883, 21.066], [-23.35, 18.802, 18.448], [-16.004, 8.143, 19.736], [-16.014, 10.284, 21.02], [-14.156, 9.157, 18.378], [-17.866, 11.343, 19.701], [-17.853, 13.446, 21.054], [-16.019, 12.382, 18.359], [-19.727, 14.515, 19.783], [-19.691, 16.638, 21.122], [-17.902, 15.566, 18.44], [-21.544, 17.728, 19.813], [-21.541, 19.895, 21.089], [-19.697, 18.749, 18.474], [-12.326, 8.108, 19.718], [-12.35, 10.239, 21.026], [-10.485, 9.166, 18.389], [-14.173, 11.316, 19.672], [-14.166, 13.442, 20.996], [-12.328, 12.387, 18.356], [-16.015, 14.506, 19.698], [-15.975, 16.619, 21.054], [-14.186, 15.597, 18.362], [-17.847, 17.685, 19.768], [-17.838, 19.825, 21.072], [-16.019, 18.732, 18.403], [0.407, 0.028, 15.386], [-2.835, 2.501, 15.168], [-6.757, 1.566, 15.219], [-10.454, 0.756, 15.4], [-1.68, 6.332, 15.166], [-5.678, 5.349, 15.208], [-9.666, 4.39, 15.19], [-13.592, 3.476, 15.155], [-4.487, 9.15, 15.183], [-8.459, 8.185, 15.211], [-12.455, 7.347, 15.186], [-7.174, 11.8, 15.403], [-11.14, 10.867, 15.411], [-15.279, 10.156, 15.207], [-0.622, 1.862, 13.83], [-3.414, 4.744, 13.933], [-7.399, 3.786, 13.92], [-11.36, 2.694, 13.876], [-2.228, 8.574, 13.903], [-6.214, 7.6, 13.922], [-10.206, 6.653, 13.92], [-14.142, 5.734, 13.912], [-4.996, 11.467, 13.922], [-8.929, 10.511, 13.956], [-12.946, 9.685, 13.91], [-4.559, 0.876, 13.861], [-8.429, -0.046, 13.863], [-15.896, 12.403, 13.841], [-2.368, 0.554, 12.365], [-5.138, 3.202, 12.596], [-9.058, 2.238, 12.547], [-13.172, 1.532, 12.328], [-3.944, 6.981, 12.575], [-7.94, 6.027, 12.577], [-11.882, 5.054, 12.591], [-1.149, 4.19, 12.58], [-6.716, 9.813, 12.572], [-10.697, 8.895, 12.596], [-14.664, 7.984, 12.599], [-9.952, 12.349, 12.359], [-13.87, 11.579, 12.317], [-2.823, 10.748, 12.522], [0.0, 0.0, 9.769], [-2.895, 2.735, 9.769], [-6.842, 1.823, 9.769], [-10.79, 0.912, 9.769], [-1.842, 6.382, 9.769], [-5.79, 5.47, 9.769], [-9.738, 4.558, 9.769], [-13.685, 3.647, 9.769], [-4.737, 9.117, 9.769], [-8.685, 8.205, 9.769], [-12.632, 7.293, 9.769], [-7.632, 11.852, 9.769], [-11.58, 10.94, 9.769], [-15.527, 10.028, 9.769], [-0.614, 2.127, 8.423], [-3.509, 4.862, 8.423], [-7.457, 3.95, 8.423], [-11.404, 3.039, 8.423], [-2.456, 8.509, 8.423], [-6.404, 7.597, 8.423], [-10.352, 6.686, 8.423], [-14.299, 5.774, 8.423], [-5.351, 11.244, 8.423], [-9.299, 10.332, 8.423], [-13.246, 9.42, 8.423], [-4.562, 1.216, 8.423], [-8.509, 0.304, 8.423], [-16.141, 12.156, 8.423], [-2.281, 0.608, 7.008], [-5.176, 3.343, 7.008], [-9.123, 2.431, 7.008], [-13.071, 1.519, 7.008], [-4.123, 6.989, 7.008], [-8.071, 6.078, 7.008], [-12.018, 5.166, 7.008], [-1.228, 4.254, 7.008], [-7.018, 9.724, 7.008], [-10.966, 8.813, 7.008], [-14.913, 7.901, 7.008], [-9.913, 12.459, 7.008], [-13.86, 11.548, 7.008], [-3.07, 10.636, 7.008]]}}], "notes_on_the_results": {"notes": ["the contact's top layer has distorted, by up to 0.34 Å, as in a charge density wave that fits this cell or by the sheet's pull, while the slab's bottom was held flat, so the barriers include any change that this makes in the contact"]}, "run_times": ["starting structure from the learned potential PET-MAD (132 atoms): 184 s on 16 vCPUs (AMD EPYC).", "r²SCAN+rVV10 relaxation in our DFT code (132 atoms): 774 s on 60 vCPUs (AMD EPYC).", "r²SCAN+rVV10 single point in our DFT code (132 atoms): 317 s on 60 vCPUs (AMD EPYC).", "r²SCAN+rVV10 single points on the whole and its two parts in our DFT code (132 atoms): 333 s on 60 vCPUs (AMD EPYC).", "single point in r²SCAN+rVV10, in our DFT code (84 atoms): 1,055 s on 16 vCPUs (Intel Xeon)."]}